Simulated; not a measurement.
{"formula": "Hf2Mn2In", "space_group": "Cmmm", "property": "orbital make-up of the electronic states", "method": {"name": "r²SCAN, with Löwdin's projections of the states", "program": "our DFT code", "known_error": "In our tests on 61 crystals, our DFT code and VASP agreed within 0.05 eV on a centre and 1 point on a share nine times in ten, but another choice of orbitals often changes a share by 10 to 60% of itself, and typically moves a centre by 0.1 eV, or by 0.3 for an early metal's d and 0.7 for a metal's p."}, "notes": ["Our DFT code projects the states on free atoms' orbitals, made orthogonal by Löwdin's method, and our own script averages over energy, so counts and shares are approximate.", "A shell's centre is the mean energy of the middle 80% of its filled states, over all its element's atoms, and its marks are the means around their 10% and 90% points. Its count includes its share of the bonds, so a formally empty shell has one too.", "Energies are from the Fermi level, and states are counted down to −12 eV, or −17 for Hf 5d, In 5s and In 5p. A shell may have gaps between its marks, so its centre is a mean and needn't be a level. Weight in a distant band can pull a mark far out, and the centre too.", "Densities of states are of both spins, and are converged to about 5%, except beside narrow peaks and in dips. Those at the Fermi level are averaged over about 0.1 eV, so beside a steep edge they take in its tail.", "The rest of the states lies in shells that aren't named, such as most elements' outer s, or in no orbital, as between the atoms. Most metals' empty p shells aren't projected on, so their neighbours' counts and shares take in part of that weight.", "These states are calculated without spin–orbit coupling, which would split Hf 5d and In 5p.", "The remaining notes are on the crystal's structure and ground state.", "r²SCAN can give a metal moments that are too large, or that the real one lacks, and can choose the wrong order.", "r²SCAN's large moments on Mn made several metals' volumes over 5% too large in our tests."], "caution": "The crystal's structure or ground state is in some doubt; see the notes after the results.", "values": {"filled_shells": {"Hf 5d": {"electrons_per_atom": 3.2, "centre_eV": -2.19, "lower_mark_eV": -4.7, "upper_mark_eV": -0.4}, "Mn 3d": {"electrons_per_atom": 5.6, "centre_eV": -2.87, "lower_mark_eV": -4.2, "upper_mark_eV": -1.1}, "In 5s": {"electrons_per_atom": 1.1, "centre_eV": -6.28, "lower_mark_eV": -8.4, "upper_mark_eV": -2.6}, "In 5p": {"electrons_per_atom": 2.5, "centre_eV": -2.96, "lower_mark_eV": -6.3, "upper_mark_eV": -0.8}}, "states_at_the_fermi_level_per_eV_per_atom": 0.69, "mean_states_per_eV_per_atom_in_ranges_from_the_fermi_level": {"−1.5 to 0 eV": 0.64, "−0.3 to 0 eV": 0.71, "0 to 0.3 eV": 0.71, "0 to 1.5 eV": 0.99}, "shares_at_the_fermi_level_percent": {"Hf 5d": 42, "Mn 3d": 36, "In 5p": 9, "In 5s": 2, "the rest": 11}, "states_at_the_fermi_level_per_eV_per_atom_of_its_element": {"Hf 5d": 0.73, "Mn 3d": 0.62, "In 5s": 0.063, "In 5p": 0.32}}, "structure": {"cell": {"a": 4.398, "b": 13.776, "c": 3.134}, "sites": [["Hf", "4i", 0, 0.1305, 0], ["Mn", "4j", 0, 0.3016, 0.5], ["In", "2c", 0.5, 0, 0.5]], "relaxed_in": "r²SCAN", "starting_structure": "a calculated one from the Alexandria database"}, "ground_state": {"method": "r²SCAN", "program": "our DFT code", "energy_above_hull_meV_per_atom": 133, "magnetic_order": "antiferromagnetic"}, "notes_on_the_results": {"notes": ["Within 1.5 eV of the Fermi level the density of states, per eV and atom and averaged over about 0.1 eV, is highest (1.46) at +0.40 eV. It stays above half of that from +0.18 to +1.08 eV. Within 1.5 eV of the Fermi level it is lowest (0.50) at −0.70 eV.", "The remaining notes are on the crystal's structure and ground state.", "The crystal's relaxation moved far from the starting structure.", "Another structure of this formula, one built by analogy with a form of Hf₂Ni₂In, in space group P4/mbm, lies 62 meV per atom below the crystal."]}, "run_times": {"this_property": ["Our DFT code, r²SCAN single point with density of states (10 atoms, 264 k-points, 1,575-point k-mesh for the density of states, spin-polarised): 60 s on 16 vCPUs (Intel Xeon)."]}}